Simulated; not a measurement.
{"formula": "KB3O5", "space_group": "P2_1/c", "property": "relaxed structure and ground state", "method": {"name": "r²SCAN+rVV10", "program": "dft", "in_general": "The crystal is relaxed with density functional theory in a plane-wave PAW code, using r²SCAN+rVV10, with spin. That is r²SCAN, a meta-GGA functional, with the nonlocal rVV10 term for dispersion forces. DFT starts from a learned potential's guess (PET-MAD or PET-OMat) where that lies near the starting structure, and from the starting structure too where the guess goes far. A few collinear magnetic orders are tried wherever a moment survives, and the relaxation keeps the starting symmetry unless such an order lowers it. All this is at 0 K, for perfectly ordered crystals, without zero-point energy, spin–orbit coupling or a Hubbard U."}, "structure": {"cell": {"a": 9.187, "b": 6.615, "c": 21.006, "beta": 94.72}, "sites": [["K", "4e", 0.0669, 0.0667, 0.2658], ["K", "4e", 0.2279, 0.6961, 0.538], ["K", "4e", 0.3989, 0.6912, 0.3813], ["B", "4e", 0.0174, 0.2029, 0.1122], ["B", "4e", 0.1043, 0.1414, 0.9014], ["B", "4e", 0.1489, 0.0037, 0.4227], ["B", "4e", 0.2032, 0.0716, 0.668], ["B", "4e", 0.2618, 0.2396, 0.5724], ["B", "4e", 0.3354, 0.2472, 0.9649], ["B", "4e", 0.3526, 0.7121, 0.2167], ["B", "4e", 0.4126, 0.0285, 0.2788], ["B", "4e", 0.4874, 0.224, 0.3723], ["O", "4e", 0.0161, 0.0046, 0.8691], ["O", "4e", 0.0589, 0.1562, 0.3958], ["O", "4e", 0.0814, 0.1902, 0.6693], ["O", "4e", 0.1156, 0.6946, 0.9139], ["O", "4e", 0.1222, 0.1929, 0.0629], ["O", "4e", 0.2211, 0.9166, 0.7096], ["O", "4e", 0.231, 0.0946, 0.9357], ["O", "4e", 0.2744, 0.0468, 0.4586], ["O", "4e", 0.3046, 0.1156, 0.6242], ["O", "4e", 0.3179, 0.8802, 0.2579], ["O", "4e", 0.3661, 0.2076, 0.0331], ["O", "4e", 0.3797, 0.1133, 0.337], ["O", "4e", 0.3906, 0.7146, 0.6544], ["O", "4e", 0.4709, 0.2255, 0.9339], ["O", "4e", 0.4704, 0.5905, 0.2505]], "relaxed_in": "r²SCAN+rVV10", "starting_structure": "one from the Crystallography Open Database (Filatov et al., 2004), in which we moved two misplaced O atoms to complete its borate groups", "before_relaxation": {"space_group": "P2_1/c", "cell": {"a": 9.319, "b": 6.648, "c": 21.094, "beta": 94.38}, "sites": [["K", "4e", 0.0681, 0.0364, 0.2601], ["K", "4e", 0.2305, 0.6987, 0.5378], ["K", "4e", 0.4034, 0.6857, 0.3836], ["B", "4e", 0.0176, 0.2026, 0.112], ["B", "4e", 0.106, 0.1423, 0.9003], ["B", "4e", 0.1471, 0.0038, 0.4208], ["B", "4e", 0.2006, 0.0729, 0.6672], ["B", "4e", 0.255, 0.2394, 0.5708], ["B", "4e", 0.3315, 0.2496, 0.9634], ["B", "4e", 0.3526, 0.7031, 0.2159], ["B", "4e", 0.4161, 0.0157, 0.279], ["B", "4e", 0.4854, 0.2147, 0.3722], ["O", "4e", 0.0178, 0.0047, 0.8698], ["O", "4e", 0.0616, 0.157, 0.3927], ["O", "4e", 0.0824, 0.194, 0.6693], ["O", "4e", 0.1127, 0.6931, 0.9129], ["O", "4e", 0.1206, 0.1919, 0.0627], ["O", "4e", 0.2214, 0.916, 0.7075], ["O", "4e", 0.2298, 0.0962, 0.9343], ["O", "4e", 0.2695, 0.0461, 0.4576], ["O", "4e", 0.2992, 0.1155, 0.6224], ["O", "4e", 0.3292, 0.8743, 0.2507], ["O", "4e", 0.36, 0.2093, 0.0316], ["O", "4e", 0.3835, 0.098, 0.3376], ["O", "4e", 0.3934, 0.7232, 0.6542], ["O", "4e", 0.4656, 0.2299, 0.9328], ["O", "4e", 0.4668, 0.5771, 0.2489]]}}, "values": {"volume_Å3_per_atom": 11.78, "density_g_per_cm3": 2.37, "formation_energy_eV_per_atom": -2.614, "cohesive_energy_eV_per_atom": 6.4, "band_gap_eV": 5.83, "least_direct_gap_eV": 5.83, "magnetic_order": "none"}, "notes_on_the_results": {"notes": ["Relaxed KB₃O₅: space group P2_1/c, 108 atoms in the primitive cell, 11.78 Å³ per atom, 2.37 g/cm³", "Neighbours: K1 has 7 O at 2.60 to 3.14 Å [2 more O at 3.55 to 3.62 Å]. K2 and K3 have 10 O at 2.70 to 3.43 Å [1 more O at 3.70 to 3.74 Å]. B1, B6 and B7 have 4 O at 1.46 to 1.49 Å. B2, B3, B4, B5, B8 and B9 have 3 O at 1.35 to 1.40 Å. O1, O2 and O13 have 2 B at 1.36 to 1.47 Å (120 to 128° apart) and 2 K (1 at 2.76 to 2.91 and 1 at 3.23 to 3.43 Å). O3, O4, O7 and O10 have 2 B at 1.35 to 1.49 Å (122 to 132° apart) and 2 K at 2.60 to 2.92 Å. O5, O6 and O15 have 2 B at 1.35 to 1.48 Å (122 to 124° apart) and 1 K at 2.74 to 2.95 Å. O8, O9, O12 and O14 have 2 B at 1.35 to 1.47 Å (119 to 125° apart) and 2 K at 2.79 to 3.36 Å. O11 has 2 B at 1.36 and 1.46 Å (117° apart) and 2 K at 2.70 and 2.96 Å. The shortest K–B distance is 3.08 Å and K–K 3.57 Å.", "DFT ends in this structure both from the starting structure and from a learned potential's guess.", "Formation energy: −2.614 eV per atom, from bcc K (space group Im-3m), α-rhombohedral B (space group R-3m) and O₂ molecules.", "Cohesive energy: 6.40 eV per atom, from free atoms. The elements' own are K 0.92, B 6.30, O 2.85.", "Magnetism: no moments survive from a start with parallel spins.", "Band gap (r²SCAN+rVV10): 5.83 eV, direct, at Γ."]}, "run_times": {"this_calculation": ["The learned potential PET-MAD, first guess at the structure, which DFT may not use (108 atoms): 45 s on 4 vCPUs (AMD EPYC).", "r²SCAN+rVV10 single point, 3 runs (108 atoms): from 26 s (8 k-points, spin-polarised) to 47 s (36 k-points) on 16 vCPUs (AMD EPYC), summing to 99 s.", "r²SCAN+rVV10 relaxation, 2 runs (108 atoms, 6 steps): 23 s (8 k-points) and 23 s (9 k-points) on 16 vCPUs (AMD EPYC).", "r²SCAN+rVV10 single point with band energies, 2 runs (108 atoms, 8 k-points): 16 s (bands at 5 k-points) and 80 s (bands at 54 k-points) on 16 vCPUs (AMD EPYC).", "Together these used 67 vCPU-minutes."]}}